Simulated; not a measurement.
{"formula": "Li2LaGdF8", "space_group": "I-4", "property": "electric field gradients and quadrupole couplings", "method": {"name": "r²SCAN", "program": "dft", "known_error": "In our tests on 74 crystals, none a known magnet or with a U, 83 quadrupole couplings lay typically 10% from the measured ones, but small ones can be far off, and in four salts with nearly degenerate d orbitals Fe's Mössbauer splittings were mostly 1.6 to 3 times too large."}, "notes": ["The gradients are for atoms at rest. Vzz is the tensor's principal value of largest size. A coupling is the size of eQVzz/h, for the isotope's tabulated quadrupole moment Q (Stone, IAEA, INDC(NDS)-0833, 2021). A site's number counts its element's sites in the structure's order.", "Spin–orbit coupling is left out, which can move the gradients at and beside Gd. In our tests it moved some heavy elements' by next to nothing, and Bi's in Bi₂Se₃ by over half.", "The gradient at Gd is less sure than the known error says: in our tests on three metals, Gd's was 0.4 to 1.6 times the measured one.", "The gradients are those of the magnetic state, whose order, uneven filling of the orbitals or slight distortion can give a site a gradient or an asymmetry that the structure's symmetry forbids. Where it makes a site's atoms differ, the largest is given. An NQR line leaves out the hyperfine field of that order, which would split it.", "The remaining notes are on the crystal's structure and ground state.", "The gap of a halide in r²SCAN is typically 25 to 35% too narrow, by our tests.", "r²SCAN can choose the wrong magnetic order, or give one to a crystal that really has none."], "caution": "The crystal's structure or ground state is in some doubt; see the notes after the results.", "structure": {"cell": {"a": 5.263, "c": 11.291}, "sites": [["Li", "2a", 0, 0, 0], ["Li", "2c", 0, 0.5, 0.25], ["La", "2b", 0, 0, 0.5], ["Gd", "2d", 0, 0.5, 0.75], ["F", "8g", 0.1469, 0.2758, 0.9166], ["F", "8g", 0.1635, 0.7764, 0.3258]], "relaxed_in": "r²SCAN", "starting_structure": "a calculated one from the Alexandria database"}, "values": {"sites": {"Li1": {"Vzz_1e21_V_per_m2": 0.056, "asymmetry": 0.0, "isotope": "7Li", "quadrupole_coupling_size_MHz": 0.055, "highest_NQR_line_MHz": 0.027}, "Li2": {"Vzz_1e21_V_per_m2": 0.133, "asymmetry": 0.0, "isotope": "7Li", "quadrupole_coupling_size_MHz": 0.128, "highest_NQR_line_MHz": 0.064}, "La": {"Vzz_1e21_V_per_m2": -8.61, "asymmetry": 0.0, "Vzz_axis": "along c", "isotope": "139La", "quadrupole_coupling_size_MHz": 42.9, "highest_NQR_line_MHz": 9.19}, "Gd": {"Vzz_1e21_V_per_m2": -5.84, "asymmetry": 0.0, "isotope": "155Gd", "quadrupole_coupling_size_MHz": 179, "highest_NQR_line_MHz": 89.6}, "F1": {"Vzz_1e21_V_per_m2": -2.62, "asymmetry": 0.6}, "F2": {"Vzz_1e21_V_per_m2": -2.98, "asymmetry": 0.45}}}, "ground_state": {"method": "r²SCAN", "program": "dft", "energy_above_hull_meV_per_atom": 25, "magnetic_order": "ferromagnetic", "kind_of_order_is_decided_in_this_method": false}, "notes_on_the_results": {"notes": ["The remaining notes are on the crystal's structure and ground state.", "The magnetic order is undecided, since the lowest states are too close to rank with confidence."]}, "run_times": {"this_property": ["r²SCAN single point with electric field gradients (12 atoms, 256 k-points, spin-polarised): 1.9 min on 4 vCPUs (Intel Xeon)."]}}